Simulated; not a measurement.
{"material": "amorphous Al₆₃Y₂₀Zr₁₇ oxide", "family": "amorphous high-κ oxides", "design": {"base": "Al", "second": "Y", "second_percent": 20, "third": "Zr", "third_percent": 17, "fourth": null, "fourth_percent": 0, "nitrogen": 0}, "nominal_atomic_percent": {"Al": 24.37, "O": 61.32, "Y": 7.74, "Zr": 6.58}, "method": "One cell of this glass, which learned potentials quenched from the melt and DFT then relaxed. One cell's values scatter about the glass's. Springs kept the hot anions from pairing. So fast a quench leaves more disorder than a real glass has, and the composition may really crystallise or unmix. VASP then calculated the cells in r²SCAN+rVV10 at one k-point, without spin. A cell counts as relaxed if no force is over 0.15 eV/Å. A learned potential proposes how the ions follow a strain or a field, and directions in which it slides are pinned. That can leave one cell's modulus a fifth too high. The moduli are Voigt's averages, an upper bound. Neighbours are counted within 1.32 times the cation's usual distance to its three nearest anions, and their means are over the cations. The mean bond length averages each kind of bond's median. The formation energy is from the elements' crystals and molecules, whose runs had their own cutoff and k-meshes, with no correction. The electrons' responses are plain r²SCAN's. The spectrum is of independent electrons on a finer mesh, with the empty bands raised by HSE06's shift. Tauc's line is fitted where α is 30,000 to 200,000 per cm, and no gap is given where it ends well below the cells' lowest transitions. The index is at 633 nm, from ε∞ in a finite field, with that spectrum's dispersion.", "check_against_measurements": {"summary": "Against measurements on dense films and bulk glasses of oxides and oxynitrides, this method's mean error, and its root-mean-square error in a change, were: density 1% low and 5% (45 cases); Young's modulus 18% low and 21% (29 cases); index 1% high and 3% (34 cases); dielectric constant κ 3% low and 37% (76 cases); Tauc gap 13% low and 23% (31 cases, and 1 with no value). Over amorphous materials of all sorts, they were 1% high and 2% for 50 bond lengths, and 1% high and 13% for 53 coordination numbers. No formation energy or thermal conductivity was compared.", "properties": {"density": {"bar": "met", "least_change_taken_as_resolved": "12%"}, "Young's modulus": {"bar": "missed, with an error in a change of 21% (23% among films), against a bar of 11% and 64% for predicting no change", "least_change_taken_as_resolved": "26%"}, "refractive index": {"bar": "missed, with an error in a change of 4.1% among films, against a bar of 3.5% and 19% for predicting no change", "least_change_taken_as_resolved": "7%"}, "dielectric constant κ": {"bar": "missed, with an error in a change of 37% (45% among films), against a bar of 15% and 90% for predicting no change", "least_change_taken_as_resolved": "57%"}, "Tauc gap": {"bar": "missed, with an error in a change of 23%, against a bar of 9% and 39% for predicting no change", "least_change_taken_as_resolved": "26%"}, "mean bond length": {"bar": "missed, with an error in a change of 2.7% among films, against a bar of 2% and 22% for predicting no change", "least_change_taken_as_resolved": "4%"}, "mean coordination number": {"bar": "missed, with an error in a change of 13% (15% among films), against a bar of 10% and 69% for predicting no change", "least_change_taken_as_resolved": "17%"}}}, "atoms_in_the_cell": {"Al": 25, "O": 62, "Y": 7, "Zr": 7}, "density_g_per_cm3": 3.934, "youngs_modulus_gpa": 140.748, "mean_coordination": 4.949, "mean_bond_length_angstrom": 1.978, "formation_energy_ev_per_atom": -3.423, "static_dielectric_constant": 11.919, "refractive_index": 1.82, "tauc_gap_ev": 5.594, "bulk_modulus_gpa": 113.13, "shear_modulus_gpa": 54.442, "electronic_dielectric_constant": 3.237, "hse06_gap_between_levels_at_gamma_ev": 5.508, "failures": [], "structure_from_the_learned_potential": {"cubic_cell_side_angstrom": 10.739, "positions_angstrom": {"Al": [[8.769, 2.509, 3.731], [6.218, 5.681, 5.834], [0.471, 9.728, 9.335], [4.579, 4.144, 8.125], [1.85, 9.52, 0.934], [3.082, 10.22, 7.269], [2.849, 3.261, 3.466], [6.196, 1.939, 8.683], [8.003, 6.263, 8.155], [0.793, 1.26, 2.537], [9.096, 1.426, 9.32], [5.742, 3.554, 3.226], [2.675, 7.692, 5.893], [10.29, 4.313, 9.363], [4.366, 9.343, 2.403], [1.546, 1.941, 10.428], [3.216, 5.008, 5.762], [7.551, 1.256, 6.407], [6.32, 0.601, 4.011], [2.598, 0.147, 4.43], [4.033, 0.388, 10.24], [8.89, 4.21, 6.227], [1.709, 3.238, 7.523], [4.343, 2.157, 5.982], [8.077, 9.509, 9.746]], "O": [[6.43, 7.396, 6.103], [3.352, 9.516, 3.777], [4.754, 5.133, 6.676], [6.66, 6.961, 9.032], [7.468, 5.03, 6.94], [3.607, 10.044, 0.912], [7.848, 1.647, 8.131], [1.351, 8.369, 10.349], [2.393, 1.555, 3.332], [9.158, 2.996, 10.016], [5.816, 1.988, 6.94], [8.112, 6.634, 1.099], [3.45, 3.435, 5.069], [9.215, 7.249, 7.279], [10.417, 6.468, 2.316], [2.773, 5.696, 0.747], [1.76, 4.636, 3.24], [0.704, 10.308, 2.108], [0.838, 2.152, 6.513], [6.843, 9.136, 0.236], [1.981, 8.012, 2.132], [3.306, 0.694, 5.957], [6.432, 4.963, 4.192], [3.525, 4.959, 9.207], [4.15, 4.058, 2.59], [3.484, 2.863, 7.534], [5.74, 10.358, 2.703], [5.847, 5.374, 0.671], [8.517, 0.327, 10.525], [10.468, 2.312, 3.449], [0.92, 2.489, 1.246], [8.717, 4.013, 2.642], [5.396, 2.1, 4.288], [0.954, 10.389, 4.825], [4.053, 10.363, 8.668], [0.512, 6.032, 9.125], [4.292, 7.706, 9.812], [8.813, 5.568, 9.567], [9.657, 8.674, 9.88], [2.298, 7.028, 7.526], [1.719, 4.753, 6.607], [0.965, 7.58, 5.425], [1.401, 0.151, 10.384], [10.497, 4.796, 0.421], [5.712, 0.996, 10.095], [8.303, 2.713, 5.452], [9.03, 0.202, 6.1], [3.803, 8.866, 6.449], [3.293, 1.973, 10.546], [10.261, 0.366, 8.593], [7.808, 1.172, 3.195], [4.748, 7.626, 2.055], [7.349, 9.498, 8.148], [5.808, 3.562, 9.242], [6.326, 2.895, 1.631], [3.33, 6.451, 4.762], [8.942, 8.253, 4.114], [10.03, 4.365, 7.549], [6.639, 10.66, 5.548], [1.035, 3.107, 9.181], [9.644, 5.335, 5.1], [1.413, 9.829, 7.708]], "Y": [[4.291, 3.923, 0.336], [5.417, 8.482, 7.966], [8.068, 8.895, 6.029], [7.741, 4.324, 0.474], [0.29, 8.576, 3.587], [6.921, 0.644, 1.156], [8.429, 6.27, 3.437]], "Zr": [[0.047, 4.249, 2.277], [0.251, 6.253, 6.92], [2.525, 6.682, 9.543], [9.945, 6.833, 0.182], [3.076, 6.439, 2.529], [5.95, 7.295, 0.241], [0.17, 0.391, 6.573]]}}, "structure_relaxed_by_dft": {"cubic_cell_side_angstrom": 10.731, "positions_angstrom": {"Al": [[8.763, 2.513, 3.736], [6.212, 5.672, 5.829], [0.474, 9.716, 9.322], [4.581, 4.134, 8.125], [1.848, 9.516, 0.929], [3.083, 10.22, 7.266], [2.843, 3.263, 3.47], [6.197, 1.932, 8.681], [8.001, 6.256, 8.152], [0.793, 1.269, 2.534], [9.098, 1.424, 9.314], [5.735, 3.544, 3.229], [2.666, 7.699, 5.882], [10.28, 4.309, 9.357], [4.364, 9.336, 2.398], [1.545, 1.938, 10.421], [3.213, 5.01, 5.763], [7.543, 1.253, 6.407], [6.308, 0.593, 4.01], [2.597, 0.15, 4.424], [4.043, 0.387, 10.24], [8.888, 4.207, 6.22], [1.712, 3.232, 7.521], [4.34, 2.156, 5.979], [8.076, 9.496, 9.741]], "O": [[6.425, 7.388, 6.087], [3.351, 9.512, 3.771], [4.752, 5.127, 6.676], [6.656, 6.952, 9.021], [7.469, 5.031, 6.931], [3.606, 10.034, 0.908], [7.848, 1.641, 8.13], [1.352, 8.364, 10.337], [2.394, 1.557, 3.327], [9.154, 2.992, 10.015], [5.812, 1.985, 6.94], [8.088, 6.63, 1.09], [3.452, 3.438, 5.069], [9.208, 7.237, 7.269], [10.402, 6.468, 2.307], [2.744, 5.687, 0.749], [1.757, 4.634, 3.244], [0.704, 10.31, 2.102], [0.831, 2.159, 6.506], [6.851, 9.121, 0.244], [1.983, 8.012, 2.125], [3.302, 0.696, 5.952], [6.42, 4.953, 4.191], [3.521, 4.95, 9.198], [4.145, 4.059, 2.595], [3.482, 2.858, 7.53], [5.742, 10.347, 2.696], [5.83, 5.367, 0.683], [8.525, 0.319, 10.516], [10.462, 2.319, 3.446], [0.929, 2.499, 1.246], [8.702, 4.009, 2.642], [5.386, 2.094, 4.292], [0.956, 10.383, 4.815], [4.052, 10.366, 8.665], [0.511, 6.024, 9.115], [4.288, 7.702, 9.787], [8.806, 5.56, 9.561], [9.655, 8.662, 9.863], [2.291, 7.024, 7.511], [1.72, 4.744, 6.61], [0.956, 7.584, 5.41], [1.392, 0.15, 10.379], [10.494, 4.796, 0.417], [5.723, 0.991, 10.098], [8.297, 2.711, 5.455], [9.023, 0.198, 6.097], [3.798, 8.865, 6.445], [3.293, 1.968, 10.535], [10.261, 0.367, 8.583], [7.801, 1.173, 3.208], [4.746, 7.623, 2.049], [7.344, 9.492, 8.145], [5.814, 3.558, 9.243], [6.318, 2.889, 1.635], [3.316, 6.446, 4.756], [8.922, 8.247, 4.105], [10.019, 4.366, 7.545], [6.63, 10.65, 5.55], [1.033, 3.104, 9.176], [9.638, 5.316, 5.077], [1.415, 9.817, 7.698]], "Y": [[4.277, 3.914, 0.342], [5.414, 8.483, 7.954], [8.062, 8.885, 6.023], [7.723, 4.317, 0.472], [0.273, 8.579, 3.574], [6.94, 0.643, 1.168], [8.406, 6.273, 3.423]], "Zr": [[0.045, 4.256, 2.282], [0.263, 6.252, 6.919], [2.528, 6.674, 9.542], [9.943, 6.817, 0.182], [3.077, 6.438, 2.53], [5.955, 7.288, 0.24], [0.17, 0.394, 6.563]]}}, "run_times": ["melt and quench on the learned potential PET-MAD-S 1.6 (with VASP's single points, to correct its pressure), 6 runs (98 to 101 atoms): 6,445 to 9,892 s each on 4 vCPUs (AMD EPYC).", "r²SCAN+rVV10 relaxation in VASP, 6 runs (98 to 101 atoms): 182 to 486 s each on 16 vCPUs (AMD EPYC, Intel Xeon).", "r²SCAN response to a field in VASP, 4 runs (98 to 101 atoms): 1,216 to 1,580 s each on 16 vCPUs (AMD EPYC).", "r²SCAN+rVV10 force constants in VASP, 4 runs (98 to 101 atoms): 576 to 770 s each on 16 vCPUs (AMD EPYC).", "r²SCAN+rVV10 elastic constants in VASP, 6 runs (98 to 101 atoms): 532 to 837 s each on 16 vCPUs (AMD EPYC, Intel Xeon).", "HSE06 levels in VASP, 4 runs (98 to 101 atoms): 164 to 246 s each on 16 vCPUs (AMD EPYC).", "r²SCAN optical spectrum in VASP, 4 runs (98 to 101 atoms): 543 to 967 s each on 16 vCPUs (AMD EPYC)."]}